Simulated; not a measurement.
{"formula": "K2AuI", "space_group": "P2_1/m", "property": "relaxed structure and formation energy", "method": {"name": "r²SCAN+rVV10", "program": "our DFT code", "known_error": "On compounds with a large volume per atom in our tests, it missed measured formation enthalpies by 0.06 eV per atom and volumes by 1.7% on average. Its competing phases and elements may have used any of our builds. Put on one zero, their energies agreed within 0.13 meV per atom in nine of ten, but about one magnetic run in fifty ended in another state."}, "notes": ["A learned potential took the relaxation's first steps, and DFT finished it. No distortion of lower symmetry was looked for, except any that an order of spins or orbitals brings, so the crystal may be unstable against one.", "The values with spin–orbit coupling rest on a further run, with no atom moved. All the others leave it out. In our tests on six compounds, our DFT code and VASP differed by 0.01 eV per atom on average in the coupling's effect on the formation energy.", "The hull is built from a list of measured and predicted phases of these elements, in the same method. Most of those were relaxed by a learned potential and then loosely by DFT, which in a few left the potential's cell as it was.", "In our tests the cohesive energies of 22 transition metals missed by 0.4 eV per atom on average, and a compound carries its elements' errors in proportion.", "A label such as K1 counts that element's sites, in the structure's order.", "The formation energy is relative to bcc K, fcc Au and solid I₂.", "Our list of phases has no other structure of this formula, so none was compared.", "In our tests on compounds of Rh, Ir, Pd, Pt or Au with oxygen or a halogen, the gap in r²SCAN+rVV10 was typically 30 to 50% narrower than HSE06's, which may itself be too wide."], "values": {"formation_energy_eV_per_atom": -0.942, "energy_above_hull_meV_per_atom": 40, "cohesive_energy_eV_per_atom": 2.72, "band_gap_eV": 1.44, "gap_is_direct": false, "least_direct_gap_eV": 1.62, "density_g_per_cm3": 4.58, "volume_Å3_per_atom": 36.41, "magnetic_order": "none", "formation_energy_with_spin_orbit_eV_per_atom": -0.914, "band_gap_with_spin_orbit_eV": 1.39, "least_direct_gap_with_spin_orbit_eV": 1.62, "dimensions_of_bonding": 3, "is_polar": false, "nearest_neighbours_Å": {"Au–Au": 2.92, "K–Au": 3.36, "K–I": 3.39}, "neighbours": {"K1": "4 Au (1 at 3.36, 2 at 3.39 and 1 at 3.60 Å), 2 I at 3.39 Å and 2 K at 3.91 Å", "K2": "3 Au (1 at 3.41 and 2 at 3.46 Å) and 4 I (1 at 3.44, 1 at 3.47 and 2 at 3.51 Å)", "Au": "2 Au at 2.92 Å (113° apart) and 7 K at 3.36 to 3.60 Å", "I": "6 K at 3.39 to 3.51 Å [IK₆ octahedron, angles 77 to 101°]"}, "lowest_mixture_of_other_formulas": [{"formula": "KI", "space_group": "Fm-3m", "share_of_atoms": 0.5, "formation_energy_eV_per_atom": -1.693, "structure_is_from": "the Materials Project"}, {"formula": "K3Au2", "space_group": "C2/c", "share_of_atoms": 0.25, "formation_energy_eV_per_atom": -0.233, "structure_is_from": "our own calculations"}, {"formula": "K2Au3", "space_group": "Immm", "share_of_atoms": 0.25, "formation_energy_eV_per_atom": -0.31, "structure_is_from": "the Materials Project"}], "energy_above_that_mixture_meV_per_atom": 40}, "structure": {"cell": {"a": 6.698, "b": 4.884, "c": 9.128, "beta": 102.71}, "sites": [["K", "2e", 0.1708, 0.25, 0.1414], ["K", "2e", 0.3019, 0.25, 0.6885], ["Au", "2e", 0.6206, 0.25, 0.0355], ["I", "2e", 0.7761, 0.25, 0.5946]], "relaxed_in": "r²SCAN+rVV10", "before_relaxation": {"source": "a calculated one from the Alexandria database", "space_group": "P2_1/m", "cell": {"a": 6.831, "b": 5.015, "c": 9.343, "beta": 102.51}, "sites": [["K", "2e", 0.1747, 0.25, 0.1447], ["K", "2e", 0.3002, 0.25, 0.6869], ["Au", "2e", 0.6246, 0.25, 0.0359], ["I", "2e", 0.7762, 0.25, 0.5959]]}}, "notes_on_the_results": {"notes": ["The relaxed crystal is itself among the listed phases, one from Alexandria.", "No moments survive from a start with parallel spins.", "The band gap is indirect, from a point near k = (0.11, 0.02, −0.36) to a point near k = (0.5, 0.35, −0.5). The least direct gap lies at a point near k = (0.17, 0, −0.42). Here k is in the reciprocal axes of the conventional cell."]}, "run_times": {"relaxation_and_ground_state": ["The learned potential PET-MAD, first guess at the structure, which DFT may not use (8 atoms): 20 s on 4 vCPUs (AMD EPYC).", "Our DFT code, r²SCAN+rVV10 single point, 2 runs (8 atoms): 11 s (24 k-points) and 19 s (36 k-points, spin-polarised) on 4 vCPUs (Intel Xeon).", "Our DFT code, r²SCAN+rVV10 relaxation, 2 runs (8 atoms): 17 s (120 k-points, 4 steps) and 33 s (36 k-points, 7 steps) on 4 vCPUs.", "Our DFT code, r²SCAN+rVV10 single point with band energies, 2 runs (8 atoms, 36 k-points): 16 s (bands at 54 k-points) and 22 s (bands at 79 k-points) on 4 vCPUs (Intel Xeon).", "Our DFT code, r²SCAN+rVV10+SOC single point with band energies (8 atoms, 24 k-points, bands at 16 k-points): 93 s on 4 vCPUs (AMD EPYC 7571).", "Together these used 15 vCPU-minutes."]}}